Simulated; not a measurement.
{"formula": "SnTe", "space_group": "Pnma", "property": "point defect", "of": {"defect": "In on Sn's site"}, "method": {"name": "r²SCAN+rVV10 supercell at one k-point, searched from several starting structures in PBEsol, corrected for its size, and set against HSE06's band edges", "program": "VASP 6.6.1, with our DFT code for the band edges and the permittivity, and pydefect 0.10.1 for the correction", "known_error": "Twenty donors' levels were 0.15 eV from measured ones on average, but the seven deeper than 0.1 eV were 0.4 off and the worst 1.4; formation energies were 0.5 eV off for Schottky and Frenkel pairs, nearly all in halides, and a like calculation of neutral oxygen vacancies was 0.8 eV off."}, "notes": ["Charges from +1 to −1 were calculated, in a supercell of 48 atoms whose images lie 9.5 Å apart. There, at one mean-value k-point, away from Γ, VASP relaxed nine defect structures with PBEsol, and then, with r²SCAN+rVV10, the best at each charge that the defect held. A relaxation stops, often at its first step in the second functional, once it is predicted to gain under 4 meV more in the first or 8 meV in the second, and that gain is counted. One that runs out of steps may have up to 50 meV left. The size correction (after Kumagai and Oba) uses a static permittivity of 26 to 54 by axis.", "Only the nearest neighbours are listed, so longer bonds may be left out."], "caution": "The crystal's structure or ground state is in some doubt; see the notes after the results.", "structure": {"cell": {"a": 12.256, "b": 4.429, "c": 4.748}, "sites": [["Sn", "4c", 0.12, 0.25, 0.0922], ["Te", "4c", 0.358, 0.25, 0.0112]], "relaxed_in": "r²SCAN+rVV10", "starting_structure": "a calculated one from the Open Quantum Materials Database"}, "values": {"host_band_gap_eV": 0.47, "stable_charges": [0, -1], "transition_levels": [{"charges": "0/-1", "above_valence_band_eV": 0.0, "below_conduction_band_eV": 0.46, "kind": "shallow acceptor"}], "formation_energy_with_fermi_level_at_valence_band_top_eV": {"+1": 0.89, "0": 0.62, "-1": 0.62}, "formation_energy_with_fermi_level_in_mid_gap_eV": 0.39, "growth_for_these_energies": {"favours_the_defect": "most", "chemical_potentials_from_elements_at_0_K_eV": {"In": -0.34, "Sn": 0.0}, "in_equilibrium_with": ["solid InTe (structure by analogy)"]}}, "ground_state": {"method": "r²SCAN+rVV10", "program": "our DFT code", "energy_above_hull_meV_per_atom": 13, "magnetic_order": "none"}, "notes_on_the_results": {"notes": ["Aligned by the mean electrostatic potential, HSE06's valence-band top lies 0.11 eV below r²SCAN+rVV10's, and its conduction-band bottom 0.08 eV above r²SCAN+rVV10's, whose gap is 0.27 eV with the supercell's settings. These values leave out spin–orbit coupling, which narrows the ground state's gap by 0.08 eV. Unless it is said below, a deep level stays put while those edges move, so its depth changes by that edge's shift.", "The level (0/−1) is shallow: no deeper state of its hole was found by a search that began in PBEsol, and a hydrogen-like model with a calculated band mass of 0.25 free-electron masses binds it by under 0.01 eV. No positive state was found to be stable in the gap (though the crossing (+1/−1) lies only 0.13 eV inside the valence band).", "At a charge of −1, it has 6 Te at 3.13 to 3.68 Å and 2 Sn at 3.54 Å, where Sn had 6 Te at 2.94 to 3.72 Å.", "At a charge of +1 it or the atoms near it can rearrange, but the best such structure that was found misses being stable by 0.27 eV where it comes nearest: it has 5 Te at 2.81 to 3.41 Å, where Sn had 5 Te at 2.94 to 3.55 Å, and lies 0.5 Å off the site.", "The remaining notes are on the crystal's structure and ground state.", "The crystal lies 13 meV per atom above another structure of this formula, a measured one (COD 4031692) in space group Fm-3m.", "In r²SCAN+rVV10, a gap as narrow as this crystal's is often half the real one, or less."]}, "run_times": {"this_property": ["Our DFT code, r²SCAN single point, 2 runs (8 atoms): 8 s (40 k-points) and 15 s (168 k-points) on 4 vCPUs (AMD EPYC).", "Our DFT code, r²SCAN single point with band energies (8 atoms, 100 k-points, bands at 121 k-points): 8 s on 16 vCPUs (AMD EPYC).", "Our DFT code, r²SCAN single point with band energies, 4 runs (8 atoms): from 10 s (72 k-points, bands at 4 k-points) to 14 s (100 k-points, bands at 10 k-points) on 4 vCPUs, summing to 48 s.", "Our DFT code, HSE06 single point with band energies (8 atoms, 72 k-points, bands at 8 k-points): 3.0 min on 16 vCPUs (AMD EPYC).", "Our DFT code, r²SCAN DFPT Γ-point phonons, permittivity and Born charges with their ground state (8 atoms, 168 k-points, further k-points of its own for the field's response): 1.7 min on 16 vCPUs (AMD EPYC).", "pydefect, finite-size charge corrections, 8 runs: 2 to 4 s each on 4 vCPUs (Intel Xeon), summing to 23 s.", "Its runs, timed or not, include those on the perfect crystal, and any on an element, but not those behind its hull of competing phases."]}}